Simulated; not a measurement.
{"material": "amorphous SiO₂/largely crystalline HfO₂ with an oxide layer of 75% Dy and 25% Ti", "family": "dipole layers between amorphous silica and largely crystalline hafnia", "design": {"dopant": "Dy", "codopant": "Ti", "share": 25}, "added_cations_1e14_per_cm2": {"Dy": 5.44, "Ti": 1.81}, "method": "Learned potentials made this structure. NEP89 quenched the two films, and PET-MAD relaxed them, and then, with every mass set to 25 u, melted the middle of the stack at 5000 K, held it at 3200 K for 4.5 ps, cooled it to 1400 K in 9 ps and then to 100 K, and relaxed it. r²SCAN in our DFT code at 500 eV (PAW, Γ point, dipole correction) then relaxed it for up to 12 steps, towards 0.12 eV/Å. Atoms tagged 0 stayed where the potentials put them, and those tagged 2 moved as one body. The undoped stacks' and crystalline oxides' values were calculated beforehand in our DFT code, with the same PAW files. A threshold shift is the vacuum step of a blank, which is the same stack with a layer of HfO₂, less this stack's. The learned potential is poor for open 4f shells, so it melted Y in place of Dy, and only the DFT relaxation tells the two apart. There Dy is trivalent, with its 4f electrons held in the core, so their levels are left out of the gap.", "check_against_measurements": "This method missed its check: for six elements, differences between mean shifts were 0.32 V off, where 0.25 was allowed and predicting no change gives 0.44. That supports a large change's direction, and not its size. The other quantities are unchecked. Measured with Dy alone, in other stacks: about −0.25 V from a 1 nm cap, of which an unknown share reached the interface (Van Elshocht et al., Journal of Vacuum Science and Technology B 27, 209, 2009). Measured with Ti alone, in other stacks: about +0.25 V for 1 nm of its oxide (Maeng et al., Applied Physics Letters 96, 082905, 2010).", "limits": "There is no silicon channel, gate metal or fixed charge, and the layer was put at the interface by hand. The potentials have no explicit long-range electrostatics. PET-MAD's energies favour large dipoles more than r²SCAN's do, so it probably exaggerates differences between layers. The slab's free faces can set its gap. The melt's height is fixed by an assumed volume for each oxide, which the added thickness mostly repeats.", "note": "This is one small glass. Its step scatters from glass to glass by 0.6 to 1.2 V, depending on the layer, so only the mean of many is a prediction. A state's shares are as our DFT code divides it among the atoms, and another division would give other shares.", "caution": "Some of these results are doubtful; see the notes after them.", "zero_of_the_shifts": "The blank only adds HfO₂ to HfO₂, which should shift nothing, yet its vacuum step lies 0.26 ± 0.05 V from that of the stack with no layer, for an unknown cause. So the zero of these shifts is unsure by about that much, and those from the blank were mostly more negative than the measured ones. This layer's mean shift is negative from the blank and positive from the stack with no layer, so the calculation doesn't show which way it moves a threshold.", "threshold_shift_of_all_cells_V": {"mean": -0.188, "standard_error": 0.069, "cells": 127, "mean_from_the_stack_with_no_layer": 0.077}, "r2SCAN": {"vacuum_step_hafnia_less_silica_eV": -1.623, "slab_gap_eV": 4.088, "highest_filled_state_shares": {"O": 0.96, "Si": 0.01, "Hf": 0.01, "Dy": 0.01, "Ti": 0.01}, "lowest_empty_state_shares": {"O": 0.23, "Si": 0.01, "Hf": 0.01, "Dy": 0.03, "Ti": 0.72}, "threshold_shift_V": -0.057, "largest_force_left_eV_per_angstrom": 0.161, "dopants": {"Dy": {"effective_coordination_number": 5.12, "oxygen_bond_angstrom": 2.239, "share_of_its_oxygens_on_Si": 0.2, "share_of_its_oxygens_on_Hf": 0.68}, "Ti": {"effective_coordination_number": 3.86, "oxygen_bond_angstrom": 1.838, "share_of_its_oxygens_on_Si": 0.38, "share_of_its_oxygens_on_Hf": 0.38}}, "Si_O_Si_bridges": 44, "oxygens_on_one_Si": 8, "O_O_bonds": 0}, "structure_from_the_learned_potentials": {"cell_angstrom": [10.5, 10.5, 29.0], "elements": "O O Si O O Si O Si Si O O O Si O O O O O O O O O O Si O O O O O Si Si O Si Si O O O O Si O O O O Si Si O Si Si Si O O Si Si O Si O O O Si O O O Si O Si O O Si O O O Si O O Hf O O O Hf O Hf O O O O O O Hf O O Hf O O O O O Hf O Hf O Hf O Hf O Hf Hf O Hf Hf Hf O Hf O O Hf O O Hf O Hf O Hf O O O O O O O O Hf Hf O Hf O O O O Hf O Hf O O O O O O O O O O O Dy O O O Ti Dy Dy O Ti Dy O Dy Dy", "tags": "101110010000011110111100011001100101111000100010100000101101001000011010121221211211122112111121122211222212222121212122112212211112111222211212111111111111111111111", "positions_angstrom": [[6.274, 6.943, 10.877], [4.267, 9.809, 8.697], [3.271, 1.226, 11.75], [10.144, 2.813, 13.208], [2.749, 10.307, 12.421], [1.011, 0.326, 6.649], [6.202, 9.382, 6.776], [8.024, 9.613, 13.005], [4.406, 6.244, 7.118], [1.91, 1.123, 5.548], [3.037, 5.492, 7.509], [6.726, 3.792, 5.088], [10.164, 8.204, 6.537], [1.162, 6.491, 9.854], [9.259, 0.182, 13.278], [2.785, 2.382, 12.72], [4.979, 6.439, 13.186], [7.624, 4.59, 7.507], [2.12, 9.137, 10.153], [4.899, 1.261, 11.646], [2.851, 8.512, 14.854], [2.834, 1.116, 10.151], [8.337, 10.475, 7.767], [10.288, 6.881, 9.078], [7.386, 8.302, 8.815], [2.058, 4.081, 9.317], [7.991, 8.894, 11.521], [5.408, 3.419, 7.37], [9.9, 5.67, 8.072], [2.605, 8.877, 11.673], [6.263, 1.448, 12.456], [10.489, 1.35, 7.355], [3.357, 1.663, 6.075], [2.062, 5.26, 10.447], [8.288, 2.269, 6.435], [1.156, 4.695, 11.742], [3.574, 5.774, 10.923], [5.287, 5.831, 18.311], [7.626, 7.78, 10.361], [9.252, 4.658, 5.585], [2.946, 2.609, 7.356], [0.332, 9.541, 5.924], [3.129, 0.94, 16.241], [2.288, 4.052, 7.684], [7.985, 3.82, 6.116], [8.599, 2.178, 9.071], [7.972, 2.962, 10.329], [4.647, 9.438, 7.156], [2.784, 10.275, 9.222], [0.233, 6.815, 5.902], [1.908, 10.267, 7.874], [6.268, 4.406, 8.36], [8.918, 1.454, 7.673], [4.84, 5.424, 5.752], [10.146, 4.125, 12.243], [10.433, 8.205, 8.151], [4.096, 8.251, 11.584], [6.685, 3.856, 9.816], [7.622, 9.087, 7.43], [9.053, 6.975, 10.168], [4.16, 0.255, 6.302], [5.475, 5.844, 8.327], [9.732, 1.5, 14.204], [4.175, 7.852, 6.908], [10.364, 5.351, 6.54], [8.543, 8.26, 6.377], [1.026, 4.237, 6.683], [4.772, 6.779, 11.608], [6.161, 2.522, 13.66], [4.233, 2.712, 5.158], [7.427, 1.918, 11.424], [5.255, 3.833, 5.774], [6.666, 0.017, 13.116], [6.674, 0.734, 23.851], [6.547, 2.391, 19.748], [6.677, 4.234, 23.861], [1.423, 0.732, 23.852], [8.415, 7.429, 16.778], [2.718, 9.474, 23.483], [9.869, 4.879, 15.8], [6.705, 5.885, 19.773], [9.444, 2.482, 22.092], [5.501, 0.68, 20.148], [0.307, 6.318, 18.185], [7.989, 7.645, 19.737], [9.116, 7.734, 23.904], [6.722, 5.98, 21.9], [4.01, 4.287, 17.536], [3.368, 6.324, 16.819], [6.719, 9.484, 21.894], [1.451, 5.963, 19.812], [0.35, 0.671, 20.25], [2.793, 7.52, 19.533], [5.477, 7.798, 20.137], [6.723, 2.49, 21.898], [8.588, 1.858, 15.304], [4.012, 7.014, 14.893], [1.471, 5.978, 21.9], [2.721, 2.478, 23.485], [6.675, 7.735, 23.853], [6.854, 9.478, 19.802], [5.702, 4.177, 20.355], [7.97, 9.48, 23.478], [4.191, 9.476, 22.092], [0.057, 0.732, 22.378], [7.971, 2.48, 23.482], [5.586, 9.465, 18.148], [7.971, 5.981, 23.485], [2.72, 5.976, 23.487], [0.056, 7.731, 22.379], [3.864, 7.728, 23.91], [4.339, 0.669, 17.807], [3.869, 4.226, 23.912], [0.075, 2.35, 18.27], [5.305, 7.728, 22.382], [0.315, 7.854, 20.223], [4.193, 5.978, 22.099], [9.352, 0.765, 18.801], [1.423, 7.728, 23.855], [0.06, 4.231, 22.382], [0.137, 7.288, 14.809], [1.748, 9.483, 19.596], [9.116, 0.728, 23.903], [9.442, 9.482, 22.086], [5.937, 0.928, 16.333], [3.864, 0.723, 23.905], [1.473, 2.488, 21.898], [2.712, 0.939, 19.272], [0.36, 4.253, 20.32], [2.65, 4.315, 19.186], [4.394, 7.706, 18.189], [5.31, 4.23, 22.386], [7.833, 2.044, 18.232], [1.467, 2.578, 19.696], [4.93, 2.591, 18.36], [4.196, 2.481, 22.098], [1.469, 9.479, 21.896], [9.119, 4.229, 23.905], [5.305, 0.728, 22.38], [8.015, 4.718, 19.002], [9.444, 7.869, 18.404], [1.426, 4.231, 23.86], [0.315, 9.549, 18.09], [9.444, 5.981, 22.096], [3.021, 9.338, 17.853], [4.642, 3.416, 15.77], [8.059, 0.642, 20.283], [5.37, 7.847, 16.131], [2.283, 5.765, 14.252], [2.234, 3.867, 16.605], [9.149, 3.868, 10.991], [7.215, 4.193, 15.899], [8.92, 3.709, 17.284], [0.665, 1.112, 14.934], [9.734, 5.498, 13.054], [1.517, 7.886, 12.332], [6.371, 2.641, 15.458], [6.97, 9.351, 16.189], [2.61, 2.574, 14.869], [7.906, 8.542, 14.225], [0.889, 6.561, 13.373], [8.488, 6.243, 14.94], [8.228, 9.682, 18.123], [1.687, 9.869, 15.982], [1.216, 5.749, 16.267]]}, "structure_after_r2SCAN": {"cell_angstrom": [10.5, 10.5, 29.0], "elements": "O O Si O O Si O Si Si O O O Si O O O O O O O O O O Si O O O O O Si Si O Si Si O O O O Si O O O O Si Si O Si Si Si O O Si Si O Si O O O Si O O O Si O Si O O Si O O O Si O O Hf O O O Hf O Hf O O O O O O Hf O O Hf O O O O O Hf O Hf O Hf O Hf O Hf Hf O Hf Hf Hf O Hf O O Hf O O Hf O Hf O Hf O O O O O O O O Hf Hf O Hf O O O O Hf O Hf O O O O O O O O O O O Dy O O O Ti Dy Dy O Ti Dy O Dy Dy", "tags": "101110010000011110111100011001100101111000100010100000101101001000011010121221211211122112111121122211222212222121212122112212211112111222211212111111111111111111111", "positions_angstrom": [[6.212, 6.972, 10.82], [4.267, 9.809, 8.697], [3.322, 1.256, 11.585], [10.166, 2.832, 13.122], [2.814, 10.384, 12.363], [1.011, 0.326, 6.649], [6.202, 9.382, 6.776], [8.013, 9.564, 12.856], [4.406, 6.244, 7.118], [1.91, 1.123, 5.548], [3.037, 5.492, 7.509], [6.726, 3.792, 5.088], [10.164, 8.204, 6.537], [1.161, 6.497, 9.857], [9.208, 0.173, 13.069], [2.901, 2.484, 12.478], [5.083, 6.119, 13.063], [7.624, 4.59, 7.507], [2.264, 9.079, 10.156], [4.94, 1.142, 11.422], [2.938, 8.539, 14.52], [2.78, 1.13, 10.045], [8.337, 10.475, 7.767], [10.288, 6.881, 9.078], [7.386, 8.302, 8.815], [2.025, 4.051, 9.287], [7.978, 8.926, 11.366], [5.408, 3.419, 7.37], [9.9, 5.67, 8.072], [2.568, 8.914, 11.731], [6.251, 1.335, 12.311], [10.489, 1.35, 7.355], [3.357, 1.663, 6.075], [2.024, 5.218, 10.412], [8.288, 2.269, 6.435], [1.093, 4.604, 11.619], [3.556, 5.706, 10.829], [5.18, 5.61, 17.869], [7.606, 7.746, 10.313], [9.252, 4.658, 5.585], [2.946, 2.609, 7.356], [0.332, 9.541, 5.924], [3.002, 0.737, 15.986], [2.288, 4.052, 7.684], [7.985, 3.82, 6.116], [8.599, 2.178, 9.071], [7.941, 2.94, 10.314], [4.647, 9.438, 7.156], [2.79, 10.252, 9.2], [0.233, 6.815, 5.902], [1.908, 10.267, 7.874], [6.268, 4.406, 8.36], [8.918, 1.454, 7.673], [4.84, 5.424, 5.752], [10.115, 4.179, 12.182], [10.433, 8.205, 8.151], [3.927, 8.028, 11.897], [6.645, 3.825, 9.813], [7.622, 9.087, 7.43], [9.032, 6.933, 10.151], [4.16, 0.255, 6.302], [5.475, 5.844, 8.327], [9.708, 1.456, 14.007], [4.175, 7.852, 6.908], [10.364, 5.351, 6.54], [8.543, 8.26, 6.377], [1.026, 4.237, 6.683], [4.747, 6.643, 11.563], [6.091, 2.438, 13.469], [4.233, 2.712, 5.158], [7.455, 1.815, 11.348], [5.255, 3.833, 5.774], [6.626, -0.076, 13.044], [6.507, 0.498, 23.4], [6.468, 2.273, 19.289], [6.51, 3.998, 23.41], [1.256, 0.496, 23.401], [8.133, 7.087, 16.472], [2.551, 9.239, 23.032], [9.642, 4.778, 15.441], [6.563, 5.62, 19.347], [9.277, 2.246, 21.641], [5.389, 0.476, 19.672], [0.072, 5.998, 17.799], [7.845, 7.375, 19.298], [8.948, 7.498, 23.453], [6.555, 5.745, 21.449], [3.872, 4.104, 17.175], [3.211, 6.162, 16.426], [6.552, 9.248, 21.443], [1.284, 5.714, 19.391], [0.198, 0.438, 19.813], [2.628, 7.243, 19.115], [5.327, 7.561, 19.708], [6.556, 2.255, 21.447], [8.6, 1.821, 15.122], [3.88, 6.905, 14.547], [1.304, 5.742, 21.449], [2.554, 2.242, 23.035], [6.508, 7.499, 23.402], [6.722, 9.263, 19.37], [5.446, 3.983, 19.924], [7.803, 9.245, 23.027], [4.024, 9.241, 21.641], [-0.11, 0.496, 21.927], [7.804, 2.244, 23.031], [5.454, 9.232, 17.74], [7.804, 5.745, 23.034], [2.552, 5.74, 23.036], [-0.111, 7.495, 21.928], [3.697, 7.492, 23.459], [4.209, 0.452, 17.52], [3.702, 3.991, 23.461], [-0.037, 2.097, 17.829], [5.138, 7.493, 21.931], [0.153, 7.612, 19.78], [4.026, 5.743, 21.648], [9.212, 0.52, 18.346], [1.256, 7.492, 23.404], [-0.107, 3.996, 21.931], [0.237, 7.557, 14.928], [1.582, 9.24, 19.202], [8.948, 0.493, 23.452], [9.275, 9.246, 21.636], [5.8, 0.727, 15.981], [3.696, 0.487, 23.454], [1.306, 2.252, 21.448], [2.58, 0.716, 18.927], [0.186, 4.002, 19.87], [2.494, 4.078, 18.776], [4.255, 7.49, 17.806], [5.143, 3.995, 21.935], [7.694, 1.768, 17.755], [1.321, 2.335, 19.276], [4.827, 2.41, 17.949], [4.029, 2.245, 21.648], [1.302, 9.243, 21.445], [8.952, 3.993, 23.455], [5.138, 0.493, 21.929], [7.746, 4.175, 18.775], [9.292, 7.631, 17.957], [1.259, 3.995, 23.409], [0.177, 9.311, 17.682], [9.276, 5.745, 21.645], [2.89, 9.117, 17.532], [4.492, 3.231, 15.439], [7.947, 0.4, 19.844], [5.297, 7.588, 15.78], [2.048, 5.912, 13.882], [2.095, 3.703, 16.196], [9.029, 3.908, 11.01], [7.043, 4.053, 15.703], [8.85, 3.475, 16.941], [0.62, 0.947, 14.668], [9.678, 5.592, 12.944], [1.222, 8.212, 12.278], [6.194, 2.466, 15.266], [6.793, 9.17, 15.811], [2.485, 2.306, 14.59], [7.934, 8.417, 13.996], [0.627, 6.885, 13.329], [8.015, 5.898, 14.714], [8.093, 9.432, 17.681], [1.529, 9.614, 15.662], [1.052, 5.549, 15.9]]}, "notes_on_the_results": {"known_limit": "Where our DFT code holds a lanthanide's 4f shell in the core, it uses pslibrary's PAW files with an added f projector. That projector was set by agreement with VASP, so a repeat in VASP isn't wholly independent. "}, "run_times": ["melt and quench of 2 cells with the learned potential PET-MAD, 64 runs (165 atoms): 1,990 to 5,839 s each on 4 vCPUs (AMD EPYC, Intel Xeon).", "r²SCAN relaxation in our DFT code, 128 runs (165 atoms): 114 to 1,464 s each on 16 vCPUs (AMD EPYC, Intel Xeon).", "HSE06 single point in our DFT code, 4 runs (165 atoms): 517 to 882 s each on 16 vCPUs (AMD EPYC)."]}